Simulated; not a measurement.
{"formula": "Y8GeP3Se4", "space_group": "R-3m", "property": "orbital make-up of the electronic states", "method": {"name": "r²SCAN, with Löwdin's projections of the states", "program": "our DFT code", "known_error": "In our tests on 61 crystals, our DFT code and VASP agreed within 0.05 eV on a centre and 1 point on a share nine times in ten, but another choice of orbitals often changes a share by 10 to 60% of itself, and typically moves a centre by 0.1 eV, or by 0.3 for an early metal's d and 0.7 for a metal's p."}, "notes": ["Our DFT code projects the states on free atoms' orbitals, made orthogonal by Löwdin's method, and our own script averages over energy, so counts and shares are approximate.", "A shell's centre is the mean energy of the middle 80% of its filled states, over all its element's atoms, and its marks are the means around their 10% and 90% points. Its count includes its share of the bonds, so a formally empty shell has one too.", "Energies are from the Fermi level, and states are counted down to −17 eV. A shell may have gaps between its marks, so its centre is a mean and needn't be a level. Weight in a distant band can pull a mark far out, and the centre too.", "Densities of states are of both spins, and are converged to about 5%, except beside narrow peaks and in dips. Those at the Fermi level are averaged over about 0.1 eV, so beside a steep edge they take in its tail.", "The rest of the states lies in shells that aren't named, such as most elements' outer s, or in no orbital, as between the atoms. Most metals' empty p shells aren't projected on, so their neighbours' counts and shares take in part of that weight.", "The d shell of Y is wide enough to take in part of the neighbours' states, so its weight in the filled states and at the Fermi level can be too high.", "These states are calculated without spin–orbit coupling, which would split Se 4p."], "values": {"filled_shells": {"Y 4d": {"electrons_per_atom": 2.0, "centre_eV": null, "lower_mark_eV": null, "upper_mark_eV": -0.7}, "Ge 4s": {"electrons_per_atom": 1.3, "centre_eV": -8.56, "lower_mark_eV": -8.6, "upper_mark_eV": -7.5}, "Ge 4p": {"electrons_per_atom": 3.3, "centre_eV": -2.0, "lower_mark_eV": -3.7, "upper_mark_eV": -1.5}, "P 3p": {"electrons_per_atom": 4.0, "centre_eV": -3.34, "lower_mark_eV": -4.6, "upper_mark_eV": -2.6}, "Se 4p": {"electrons_per_atom": 4.7, "centre_eV": -4.68, "lower_mark_eV": -5.7, "upper_mark_eV": -3.4}}, "states_at_the_fermi_level_per_eV_per_atom": 0.31, "mean_states_per_eV_per_atom_in_ranges_from_the_fermi_level": {"−1.5 to 0 eV": 0.14, "−0.3 to 0 eV": 0.26, "0 to 0.3 eV": 0.34, "0 to 1.5 eV": 0.44}, "shares_at_the_fermi_level_percent": {"Y 4d": 83, "Se 4p": 6, "P 3p": 4, "Ge 4p": 2, "the rest": 5}, "states_at_the_fermi_level_per_eV_per_atom_of_its_element": {"Y 4d": 0.51, "Ge 4s": 0.002, "Ge 4p": 0.11, "P 3p": 0.064, "Se 4p": 0.071}}, "structure": {"cell": {"a": 8.108, "c": 20.09}, "sites": [["Y", "6c", 0, 0, 0.257], ["Y", "18h", 0.166, 0.834, 0.5893], ["Ge", "3a", 0, 0, 0], ["P", "9e", 0.5, 0, 0], ["Se", "3b", 0, 0, 0.5], ["Se", "9d", 0.5, 0, 0.5]], "relaxed_in": "r²SCAN", "starting_structure": "a calculated one from the Alexandria database"}, "ground_state": {"method": "r²SCAN", "program": "our DFT code", "energy_above_hull_meV_per_atom": 0, "magnetic_order": "none"}, "notes_on_the_results": {"notes": ["Part of Y 4d lies far down, among the s bands, which pull its lower mark down to −9.6 eV, and can pull its centre too, which comes out at −3.62 eV, so neither is given as a value.", "Within 1.5 eV of the Fermi level the density of states, per eV and atom and averaged over about 0.1 eV, is highest (0.71) at the upper end of that range. Within 1.5 eV of the Fermi level it is lowest (0.035) at −1.20 eV."]}, "run_times": {"this_property": ["Our DFT code, r²SCAN single point with density of states (16 atoms, 6×6×6 k-mesh, 10×10×10 k-mesh for the density of states): 41 s on 16 vCPUs (AMD EPYC)."]}}